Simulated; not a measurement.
{"formula": "HoCu3Mn4O12", "space_group": "Im-3", "property": "electric field gradients and quadrupole couplings", "method": {"name": "r²SCAN+U (U = 3 eV on Cu and 1.7 eV on Mn)", "program": "our DFT code", "known_error": "In our tests on 74 crystals, none a known magnet or with a U, 83 quadrupole couplings lay typically 10% from the measured ones, but small ones can be far off, and in four salts with nearly degenerate d orbitals Fe's Mössbauer splittings were mostly 1.6 to 3 times too large."}, "notes": ["The gradients are for atoms at rest. Vzz is the tensor's principal value of largest size. A coupling is the size of eQVzz/h, for the isotope's tabulated quadrupole moment Q (Stone, IAEA, INDC(NDS)-0833, 2021).", "The gradients are those of the magnetic state, whose order, uneven filling of the orbitals or slight distortion can give a site a gradient or an asymmetry that the structure's symmetry forbids. Where it makes a site's atoms differ, the largest is given. An NQR line leaves out the hyperfine field of that order, which would split it.", "In our tests on five metals of lanthanides with 4f in the core, each relaxed in both codes, our DFT code's and VASP's gradients at atoms other than the lanthanide and Pt differed by up to a quarter, and small ones and their asymmetries by more.", "Any hyperfine field from the 4f moments of Ho is left out.", "The remaining notes are on the crystal's structure and ground state.", "Ho is calculated as trivalent, with its 4f electrons held in the core, so their moment and levels are left out. Its PAW file is pslibrary's, regenerated with an added f projector that was set by agreement with VASP.", "r²SCAN+U can choose the wrong magnetic order, or give one to a crystal that really has none."], "caution": "Some of these results are doubtful; see the notes after them.", "values": {"sites": {"Ho": {"Vzz_1e21_V_per_m2": 0.0}, "Cu": {"Vzz_1e21_V_per_m2": -9.15, "asymmetry": 0.3, "Vzz_axis": "along ⟨100⟩", "isotope": "63Cu", "quadrupole_coupling_size_MHz": 48.7, "highest_NQR_line_MHz": 24.7}, "Mn": {"Vzz_1e21_V_per_m2": -1.34, "asymmetry": 0.0, "isotope": "55Mn", "quadrupole_coupling_size_MHz": 10.7, "highest_NQR_line_MHz": 3.22}, "O": {"Vzz_1e21_V_per_m2": -7.88, "asymmetry": 0.88, "isotope": "17O", "quadrupole_coupling_size_MHz": 4.88, "highest_NQR_line_MHz": 1.31}}}, "structure": {"cell": {"a": 7.251}, "sites": [["Ho", "2a", 0, 0, 0], ["Cu", "6b", 0, 0.5, 0.5], ["Mn", "8c", 0.25, 0.25, 0.25], ["O", "24g", 0, 0.1777, 0.2967]], "relaxed_in": "r²SCAN+U (U = 3 eV on Cu and 1.7 eV on Mn)", "starting_structure": "a calculated one from the Materials Project"}, "ground_state": {"method": "r²SCAN+U", "program": "our DFT code", "energy_above_hull_meV_per_atom": 6, "magnetic_order_without_4f_moments": "ferrimagnetic"}, "notes_on_the_results": {"notes": ["By Löwdin's projections, Cu's d orbitals hold 9.30 electrons, and dxy + dx²−y² − (dxz + dyz)/2 − dz² is −0.61, with z along the axis of Vzz. These counts move charge from anions to cations, so they compare only between sites with like neighbours, and to about 0.03 electron. A positive imbalance makes Vzz more positive, but uneven p orbitals, which aren't counted, often outweigh it.", "At Mn and O, a coarser mesh of k-points may change the gradient by up to a quarter, or by 0.04 × 10²¹ V/m² where it is small.", "Where the asymmetry is near 1, Vzz's sign and axis say little.", "The remaining notes are on the crystal's structure and ground state.", "The electrons with a U may settle in several states, and this is the lowest that a search found in this cell.", "The ground state's Fermi level lies about 0.6 eV above a gap of about 0.4 eV, with 1 electron between them for every 20 atoms.", "The crystal comes out as a metal with its U, which suits insulators: a U favours moments, and an order of charges or orbitals that would open a gap can be missed."]}, "run_times": {"this_property": ["Our DFT code, r²SCAN+U single point with electric field gradients, 2 runs (20 atoms, spin-polarised): 22 s (8×8×8 k-mesh) and 31 s (10×10×10 k-mesh) on 16 vCPUs (AMD EPYC).", "Our DFT code, r²SCAN+U single point (20 atoms, 8×8×8 k-mesh, spin-polarised): 46 s on 16 vCPUs (AMD EPYC).", "Together these used 26 vCPU-minutes."]}}